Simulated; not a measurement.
{"formula": "Ca2PdPt4Si3", "space_group": "P-4m2", "property": "plasma frequency and Fermi velocity", "method": {"name": "r²SCAN", "program": "The DFT code and BoltzTraP2 26.3.1", "known_error": "In our tests on 28 metals, its plasma frequencies missed the measured ones by 13% in the median and were mostly too high, most of all in the magnets Fe and FeSn, at 1.7 and 2.6 times the measured."}, "notes": ["BoltzTraP2 interpolated the bands from 765 irreducible k-points. The sums over the Fermi surface are at 300 K, without spin–orbit coupling. The plasma frequency is Drude's, unscreened. All electrons are taken to have one mean free path λ, which isn't calculated. Correlations that make electrons heavier are left out."], "values": {"plasma_frequency_eV": 4.17, "rms_fermi_velocity_1e5_m_per_s": 4.6, "resistivity_times_mean_free_path_1e-16_ohm_m2": 13.8, "lowest_plasma_frequency_eV": 3.38, "highest_plasma_frequency_eV": 4.52, "resistivity_times_mean_free_path_along_best_axis_1e-16_ohm_m2": 11.5, "resistivity_times_mean_free_path_along_worst_axis_1e-16_ohm_m2": 22.8}, "structure": {"cell": {"a": 4.086, "c": 10.593}, "sites": [["Ca", "2g", 0, 0.5, 0.2438], ["Pd", "1a", 0, 0, 0], ["Pt", "1c", 0.5, 0.5, 0.5], ["Pt", "1d", 0, 0, 0.5], ["Pt", "2g", 0, 0.5, 0.8459], ["Si", "1b", 0.5, 0.5, 0], ["Si", "2g", 0, 0.5, 0.629]], "relaxed_in": "r²SCAN", "starting_structure": "a calculated one from the Alexandria database"}, "ground_state": {"method": "r²SCAN", "program": "dft", "energy_above_hull_meV_per_atom": 93, "magnetic_order": "none"}, "notes_on_the_results": {"notes": ["The plasma frequency is 4.52 eV in the ab plane and 3.38 along c, with a root mean square of 4.17. On their own k-mesh, these sums have 0.56 states per eV and atom at the Fermi level.", "The resistivity times λ is 11.5 × 10⁻¹⁶ Ω m² in the ab plane and 22.8 along c, with a harmonic mean of 13.8."]}, "run_times": {"this_property": ["r²SCAN single point with band energies (10 atoms, 256 k-points, bands at 50 k-points): 19 s on 4 vCPUs (AMD EPYC).", "r²SCAN single point with band energies, 6 runs (10 atoms, 256 k-points): from 16 s (bands at 126 k-points) to 47 s (bands at 320 k-points) on 16 vCPUs (Intel Xeon), summing to 3.2 min.", "BoltzTraP2, band interpolation and Boltzmann transport, 4 runs (10 atoms, 8 bands): from 6 s (50 irreducible k-points) to 9 s (765 irreducible k-points) on 4 vCPUs (AMD EPYC), summing to 29 s.", "Together these used 54 vCPU-minutes."]}}